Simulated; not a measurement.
{"formula": "Y3Ni7Cu2", "space_group": "R-3m", "property": "plasma frequency and Fermi velocity", "method": {"name": "r²SCAN", "program": "The DFT code and BoltzTraP2 26.3.1", "known_error": "In our tests on 28 metals, its plasma frequencies missed the measured ones by 13% in the median and were mostly too high, most of all in the magnets Fe and FeSn, at 1.7 and 2.6 times the measured."}, "notes": ["BoltzTraP2 interpolated the bands from 396 irreducible k-points. The sums over the Fermi surface are at 300 K, without spin–orbit coupling. The plasma frequency is Drude's, unscreened. All electrons are taken to have one mean free path λ, which isn't calculated. Correlations that make electrons heavier are left out."], "structure": {"cell": {"a": 4.974, "c": 24.071}, "sites": [["Y", "3a", 0, 0, 0], ["Y", "6c", 0, 0, 0.1392], ["Ni", "3b", 0, 0, 0.5], ["Ni", "18h", 0.1662, 0.8338, 0.2506], ["Cu", "6c", 0, 0, 0.3335]], "relaxed_in": "r²SCAN", "starting_structure": "a calculated one from the Alexandria database"}, "values": {"plasma_frequency_eV": 2.66, "rms_fermi_velocity_1e5_m_per_s": 2.43, "resistivity_times_mean_free_path_1e-16_ohm_m2": 18.0, "lowest_plasma_frequency_eV": 2.61, "highest_plasma_frequency_eV": 2.74, "resistivity_times_mean_free_path_along_best_axis_1e-16_ohm_m2": 16.8, "resistivity_times_mean_free_path_along_worst_axis_1e-16_ohm_m2": 18.7}, "ground_state": {"method": "r²SCAN", "program": "dft", "energy_above_hull_meV_per_atom": 0, "magnetic_order": "none"}, "notes_on_the_results": {"notes": ["The plasma frequency is 2.61 eV in the ab plane and 2.74 along c, with a root mean square of 2.66. On their own k-mesh, these sums have 0.65 states per eV and atom at the Fermi level.", "The resistivity times λ is 18.7 × 10⁻¹⁶ Ω m² in the ab plane and 16.8 along c, with a harmonic mean of 18.0."]}, "run_times": {"this_property": ["r²SCAN single point with band energies (12 atoms, 256 k-points, bands at 58 k-points): 24 s on 4 vCPUs (AMD EPYC).", "r²SCAN single point with band energies, 4 runs (12 atoms, 256 k-points): from 12 s (bands at 132 k-points) to 40 s (bands at 320 k-points) on 16 vCPUs, summing to 94 s.", "BoltzTraP2, band interpolation and Boltzmann transport, 3 runs (12 atoms): from 5 s (9 bands, 58 irreducible k-points) to 6 s (10 bands, 396 irreducible k-points) on 4 vCPUs (AMD EPYC), summing to 16 s.", "Together these used 28 vCPU-minutes."]}}